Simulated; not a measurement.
{"formula": "Ce3CBi", "space_group": "Pm-3m", "property": "orbital make-up of the electronic states", "method": {"name": "r²SCAN, with Löwdin's projections of the states", "program": "our DFT code", "known_error": "In our tests on 61 crystals, our DFT code and VASP agreed within 0.05 eV on a centre and 1 point on a share nine times in ten, but another choice of orbitals often changes a share by 10 to 60% of itself, and typically moves a centre by 0.1 eV, or by 0.3 for an early metal's d and 0.7 for a metal's p."}, "notes": ["Our DFT code projects the states on free atoms' orbitals, made orthogonal by Löwdin's method, and our own script averages over energy, so counts and shares are approximate.", "A shell's centre is the mean energy of the middle 80% of its filled states, over all its element's atoms, and its marks are the means around their 10% and 90% points. Its count includes its share of the bonds, so a formally empty shell has one too.", "Energies are from the Fermi level, and states are counted down to −12 eV, or −17 for Ce 5d, C 2p, Bi 6s and Bi 6p. A shell may have gaps between its marks, so its centre is a mean and needn't be a level. Weight in a distant band can pull a mark far out, and the centre too.", "Densities of states are of both spins, and are converged to about 5%, except beside narrow peaks and in dips. Those at the Fermi level are averaged over about 0.1 eV, so beside a steep edge they take in its tail.", "The rest of the states lies in shells that aren't named, such as most elements' outer s, or in no orbital, as between the atoms. Most metals' empty p shells aren't projected on, so their neighbours' counts and shares take in part of that weight.", "The d shell of Ce is wide enough to take in part of the neighbours' states, so its weight in the filled states and at the Fermi level can be too high.", "These states are calculated without spin–orbit coupling, which would split Bi 6p and Ce 4f.", "The remaining notes are on the crystal's structure and ground state.", "r²SCAN leaves the 4f electron of trivalent Ce at the Fermi level, which can make an insulator a metal. A partly filled 4f shell has several states in r²SCAN, and a calculation can end in one that is up to 0.1 eV per atom above the lowest.", "r²SCAN can give a metal moments that are too large, or that the real one lacks, and can choose the wrong order."], "caution": "The crystal's structure or ground state is in some doubt; see the notes after the results.", "structure": {"cell": {"a": 5.067}, "sites": [["Ce", "3c", 0, 0.5, 0.5], ["C", "1b", 0.5, 0.5, 0.5], ["Bi", "1a", 0, 0, 0]], "relaxed_in": "r²SCAN", "starting_structure": "a calculated one from the Alexandria database"}, "values": {"filled_shells": {"Ce 5d": {"electrons_per_atom": 2.1, "centre_eV": null, "lower_mark_eV": null, "upper_mark_eV": -0.4}, "Ce 4f": {"electrons_per_atom": 1.2, "centre_eV": -0.55, "lower_mark_eV": -2.0, "upper_mark_eV": -0.1}, "C 2p": {"electrons_per_atom": 3.0, "centre_eV": -2.26, "lower_mark_eV": -3.5, "upper_mark_eV": -1.1}, "Bi 6s": {"electrons_per_atom": 1.6, "centre_eV": -11.23, "lower_mark_eV": -11.4, "upper_mark_eV": -11.1}, "Bi 6p": {"electrons_per_atom": 3.6, "centre_eV": -2.89, "lower_mark_eV": -3.7, "upper_mark_eV": -2.3}}, "states_at_the_fermi_level_per_eV_per_atom": 1.44, "mean_states_per_eV_per_atom_in_ranges_from_the_fermi_level": {"−1.5 to 0 eV": 0.84, "−0.3 to 0 eV": 1.04, "0 to 0.3 eV": 1.46, "0 to 1.5 eV": 4.34}, "shares_at_the_fermi_level_percent": {"Ce 4f": 66, "Ce 5d": 28, "Bi 6p": 2, "C 2p": 1, "the rest": 2}, "states_at_the_fermi_level_per_eV_per_atom_of_its_element": {"Ce 5d": 0.68, "Ce 4f": 1.6, "C 2p": 0.069, "Bi 6s": 0.015, "Bi 6p": 0.15}}, "ground_state": {"method": "r²SCAN", "program": "our DFT code", "energy_above_hull_meV_per_atom": 5, "magnetic_order": "ferromagnetic", "kind_of_order_is_decided_in_this_method": false}, "notes_on_the_results": {"notes": ["Part of Ce 5d lies far down, among the s bands, which pull its lower mark down to −7.0 eV, and can pull its centre too, which comes out at −2.22 eV, so neither is given as a value.", "Within 1.5 eV of the Fermi level the density of states, per eV and atom and averaged over about 0.1 eV, is highest (7.84) at +1.40 eV. Within 1.5 eV of the Fermi level it is lowest (0.42) at −0.90 eV.", "The remaining notes are on the crystal's structure and ground state.", "The magnetic order is undecided, since the lowest states are too close to rank with confidence."]}, "run_times": {"this_property": ["Our DFT code, r²SCAN single point with density of states (5 atoms, 7×7×7 k-mesh, 13×13×13 k-mesh for the density of states, spin-polarised): 56 s on 4 vCPUs (Intel Xeon)."]}}